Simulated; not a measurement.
{"formula": "ZnHf3N2", "space_group": "P6_3/mmc", "property": "optical response and colour of a metal", "method": {"name": "r²SCAN", "program": "dft", "known_error": "In our tests on 21 metals, its reflectance near 633 nm missed the measured one by 4 percentage points in the median, but by 19 to 28 in copper, TiN and AuAl₂, and in an earlier test by 38 in VN."}, "notes": ["The spectrum is that of independent particles, without local fields or spin–orbit coupling. The free electrons' damping isn't calculated, but taken as 0.1 eV. The transitions between bands are smeared by 0.1 eV, and their lifetimes, which would smooth peaks and dips, are left out.", "A reflectance is a flat surface's at normal incidence, and the colour is that of its mirror reflection in daylight. They and ε are means over polarisations. The film is free-standing and has that mean ε, and the sunlight is AM1.5G. The sphere is far smaller than the wavelength, and a value for a range is a mean over photon energy.", "The lowest plasmon is taken as the first energy at which ε₁ rises through zero with an ε₂ under 2, or under 5 if that zero is sharp. The strongest peak of energy loss can lie far higher. Over 8 eV ε₁ often grazes zero, so the plasmon can be many eV wide, and another zero could have counted. Its energy hasn't been tested against measurement."], "structure": {"cell": {"a": 3.212, "c": 19.018}, "sites": [["Zn", "2b", 0, 0, 0.25], ["Hf", "2a", 0, 0, 0], ["Hf", "4f", "1/3", "2/3", 0.135], ["N", "4f", "1/3", "2/3", 0.5686]], "relaxed_in": "r²SCAN", "starting_structure": "a calculated one from the Open Quantum Materials Database"}, "values": {"unscreened_plasma_energy_of_free_electrons_eV": 3.53, "polarisation_of_plasmon_and_onset": "none, as they are those of the mean ε", "lowest_plasmon_eV": 15.35, "interband_onset_eV": null, "reflectance_percent": {"450 nm": 55, "550 nm": 52, "633 nm": 57, "650 nm": 58}, "permittivity_at_633_nm": {"ε1": -3.8, "ε2": 16}, "interband_ε2": {"0.5 eV": 73, "0.75 eV": 60, "1 eV": 23, "1.25 eV": 23, "1.5 eV": 29, "2 eV": 15, "3 eV": 9.9, "5 eV": 6.2}, "plasmonic_quality_−ε1/ε2_at_633_nm": 0.24, "colour_CIELAB": {"L*": 78, "a*": 1, "b*": -1, "C*": 1}, "sunlight_absorbed_by_an_opaque_piece_percent": 40, "daylight_through_a_10_nm_film_percent": 26, "width_of_hyperbolic_range_eV": 0.0, "absorption_of_a_small_sphere_in_water_um2_per_um3": {"400 to 700 nm": 19, "700 to 1350 nm": 5.5}, "mean_interband_ε2_from_800_to_2500_nm": 39}, "ground_state": {"method": "r²SCAN", "program": "dft", "energy_above_hull_meV_per_atom": 104, "magnetic_order": "none"}, "notes_on_the_results": {"notes": ["The free electrons' plasma energy is 3.53 eV (3.5 across c and 3.6 along c). The mean ε₁ first rises through zero at 1.19 eV, but with an ε₂ of 22 that is too damped to count as a plasmon. The lowest zero that is sharp, or has little loss, is the plasmon at 15.35 eV.", "Up to 8 eV, the mean ε₂ of the transitions between bands has a local peak of 29 at 1.5 eV. It is already over 1 at 0.3 eV, the lowest energy that is looked at, so no onset is given. A clear window, in which it stays under 1 just above the plasmon, is looked for only where the plasmon lies under 5 eV.", "At 633 nm, by axis, ε is −7.3 + 15i across c and 3.3 + 19i along c. Depending on the polarisation, it reflects 61% across c and 50% along c, a contrast of 11 points.", "Between 0.5 and 5 eV, a small sphere of it in water absorbs with its most prominent peak at 3.53 eV, where its cross-section for each volume is 58 μm² per μm³ and ε is −1.7 + 5.4i. The sphere's plasmon needs ε₁ near −3.5 and a small ε₂.", "From 1.74 eV to 2.25 eV, ε₁ is negative for one polarisation and positive for another, and that is the widest of several such stretches. But to count as hyperbolic it has to be larger in size than ε₂ in both, and no such range is 0.05 eV wide. Within that stretch it comes nearest at 2.08 eV, where ε is −4.3 + 13i across c and 4.8 + 21i along c."]}, "run_times": {"this_property": ["r²SCAN single point with independent-particle optics (12 atoms, 588 k-points, 185 bands, k·p interpolation between the k-points): 2.5 min on 4 vCPUs (AMD EPYC)."]}}